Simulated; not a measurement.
{"formula": "La2HfRh4As3", "space_group": "P-4m2", "property": "orbital make-up of the electronic states", "method": {"name": "r²SCAN, with Löwdin's projections of the states", "program": "our DFT code", "known_error": "In our tests on 61 crystals, our DFT code and VASP agreed within 0.05 eV on a centre and 1 point on a share nine times in ten, but another choice of orbitals often changes a share by 10 to 60% of itself, and typically moves a centre by 0.1 eV, or by 0.3 for an early metal's d and 0.7 for a metal's p."}, "notes": ["Our DFT code projects the states on free atoms' orbitals, made orthogonal by Löwdin's method, and our own script averages over energy, so counts and shares are approximate.", "A shell's centre is the mean energy of the middle 80% of its filled states, over all its element's atoms, and its marks are the means around their 10% and 90% points. Its count includes its share of the bonds, so a formally empty shell has one too.", "Energies are from the Fermi level, and states are counted down to −12 eV, or −17 for La 5d, Hf 5d, As 4s and As 4p. A shell may have gaps between its marks, so its centre is a mean and needn't be a level. Weight in a distant band can pull a mark far out, and the centre too.", "Densities of states are of both spins, and are converged to about 5%, except beside narrow peaks and in dips. Those at the Fermi level are averaged over about 0.1 eV, so beside a steep edge they take in its tail.", "The rest of the states lies in shells that aren't named, such as most elements' outer s, or in no orbital, as between the atoms. Most metals' empty p shells aren't projected on, so their neighbours' counts and shares take in part of that weight.", "The d shell of La is wide enough to take in part of the neighbours' states, so its weight in the filled states and at the Fermi level can be too high.", "The f shell of La is empty in the free atom, so its count is mixed in from other states, and its weight in the filled states and at the Fermi level depends much on the projection.", "These states are calculated without spin–orbit coupling, which would split Hf 5d."], "values": {"filled_shells": {"La 5d": {"electrons_per_atom": 2.2, "centre_eV": -2.72, "lower_mark_eV": null, "upper_mark_eV": -0.4}, "La 4f": {"electrons_per_atom": 0.2, "centre_eV": -2.02, "lower_mark_eV": -4.8, "upper_mark_eV": -0.3}, "Hf 5d": {"electrons_per_atom": 2.9, "centre_eV": -2.95, "lower_mark_eV": -6.6, "upper_mark_eV": -0.4}, "Rh 4d": {"electrons_per_atom": 8.3, "centre_eV": -2.94, "lower_mark_eV": -5.0, "upper_mark_eV": -1.3}, "As 4s": {"electrons_per_atom": 1.5, "centre_eV": -11.97, "lower_mark_eV": -12.4, "upper_mark_eV": -8.1}, "As 4p": {"electrons_per_atom": 3.5, "centre_eV": -4.27, "lower_mark_eV": -5.8, "upper_mark_eV": -1.1}}, "states_at_the_fermi_level_per_eV_per_atom": 0.56, "mean_states_per_eV_per_atom_in_ranges_from_the_fermi_level": {"−1.5 to 0 eV": 0.6, "−0.3 to 0 eV": 0.51, "0 to 0.3 eV": 0.57, "0 to 1.5 eV": 0.51}, "shares_at_the_fermi_level_percent": {"Rh 4d": 39, "La 5d": 22, "As 4p": 15, "Hf 5d": 13, "La 4f": 3, "As 4s": 1, "the rest": 6}, "states_at_the_fermi_level_per_eV_per_atom_of_its_element": {"La 5d": 0.62, "La 4f": 0.087, "Hf 5d": 0.75, "Rh 4d": 0.56, "As 4s": 0.014, "As 4p": 0.28}}, "structure": {"cell": {"a": 4.159, "c": 11.043}, "sites": [["La", "2g", 0, 0.5, 0.269], ["Hf", "1a", 0, 0, 0], ["Rh", "1c", 0.5, 0.5, 0.5], ["Rh", "1d", 0, 0, 0.5], ["Rh", "2g", 0, 0.5, 0.8576], ["As", "1b", 0.5, 0.5, 0], ["As", "2g", 0, 0.5, 0.6318]], "relaxed_in": "r²SCAN", "starting_structure": "a calculated one from the Alexandria database"}, "ground_state": {"method": "r²SCAN", "program": "our DFT code", "energy_above_hull_meV_per_atom": 138, "magnetic_order": "none"}, "notes_on_the_results": {"notes": ["Part of La 5d lies far down, among the s bands, which pull its lower mark down to −7.7 eV, so that isn't given as a value.", "Within 1.5 eV of the Fermi level the density of states, per eV and atom and averaged over about 0.1 eV, is highest (0.89) at −1.00 eV. Within 1.5 eV of the Fermi level it is lowest (0.28) at +1.05 eV."]}, "run_times": {"this_property": ["Our DFT code, r²SCAN single point with density of states (10 atoms, 324 k-points, 1,536-point k-mesh for the density of states): 75 s on 16 vCPUs (Intel Xeon)."]}}